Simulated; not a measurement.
{"formula": "Zr2Ti3Co4", "space_group": "P2_1/c", "property": "Bader charges", "method": {"name": "r²SCAN, with Bader's analysis of the density", "program": "our DFT code", "known_error": "In our tests on over 100 crystals, our DFT code's and VASP's mean charges of an element differed by 0.01 e in the median, and by about 0.3 e at most, in perchlorates, where our DFT code's match a calculation with all the electrons."}, "notes": ["Sites are numbered by element in the order of the structure's list, and are given only where an element's atoms differ by 0.05 e or more.", "A Bader charge is not an oxidation state: in a salt it's usually smaller, and in an alloy it also counts how the atoms share the space.", "Our own script averages the atoms' charges, and gives any maximum of the density on a bond between two like atoms of a non-metal or metalloid to those atoms.", "Electrons between the atoms, as in an electride, count as an atom's unless the density has a maximum there.", "The remaining notes are on the crystal's structure and ground state.", "r²SCAN puts the magnetic metals Cr, Fe and Co too low in energy beside many of their compounds, so one that has been made can seem unstable, most of all where that element is among its competing phases."], "structure": {"cell": {"a": 6.02, "b": 7.083, "c": 6.773, "beta": 111.55}, "sites": [["Zr", "4e", 0.3388, 0.1943, 0.43], ["Ti", "2a", 0, 0, 0], ["Ti", "4e", 0.2229, 0.5944, 0.2062], ["Co", "4e", 0.1105, 0.6509, 0.853], ["Co", "4e", 0.3903, 0.5629, 0.6347]], "relaxed_in": "r²SCAN", "starting_structure": "a calculated one from the Alexandria database"}, "values": {"mean_charges_e": {"Zr": 1.42, "Ti": 1.14, "Co": -1.57}, "charges_of_unlike_sites_e": {"Co1": -1.66, "Co2": -1.48}, "mean_basin_volumes_Å3": {"Zr": 14.8, "Ti": 10.6, "Co": 18.3}}, "ground_state": {"method": "r²SCAN", "program": "our DFT code", "energy_above_hull_meV_per_atom": 135, "magnetic_order": "none"}, "run_times": {"this_property": ["Our DFT code, r²SCAN single point with Bader charges (18 atoms, 336 k-points): 42 s on 16 vCPUs (AMD EPYC)."]}}